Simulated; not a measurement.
{"formula": "La2Cu2AsO2Te", "space_group": "P4mm", "property": "plasma frequency and Fermi velocity", "method": {"name": "r²SCAN", "program": "The DFT code and BoltzTraP2 26.3.1", "known_error": "In our tests on 28 metals, its plasma frequencies missed the measured ones by 13% in the median and were mostly too high, most of all in the magnets Fe and FeSn, at 1.7 and 2.6 times the measured."}, "notes": ["BoltzTraP2 interpolated the bands from 324 irreducible k-points. The sums over the Fermi surface are at 300 K, without spin–orbit coupling. The plasma frequency is Drude's, unscreened. All electrons are taken to have one mean free path λ, which isn't calculated. Correlations that make electrons heavier are left out."], "structure": {"cell": {"a": 4.074, "c": 9.37}, "sites": [["La", "1a", 0, 0, 0], ["La", "1b", 0.5, 0.5, 0.2615], ["Cu", "2c", 0.5, 0, 0.5915], ["As", "1a", 0, 0, 0.4496], ["O", "2c", 0.5, 0, 0.1261], ["Te", "1b", 0.5, 0.5, 0.7796]], "relaxed_in": "r²SCAN", "starting_structure": "a calculated one from the Open Quantum Materials Database"}, "values": {"plasma_frequency_eV": 2.36, "rms_fermi_velocity_1e5_m_per_s": 4.42, "resistivity_times_mean_free_path_1e-16_ohm_m2": 39.6, "lowest_plasma_frequency_eV": 0.45, "highest_plasma_frequency_eV": 2.87, "resistivity_times_mean_free_path_along_best_axis_1e-16_ohm_m2": 26.9, "resistivity_times_mean_free_path_along_worst_axis_1e-16_ohm_m2": 816}, "ground_state": {"method": "r²SCAN", "program": "dft", "energy_above_hull_meV_per_atom": 59, "magnetic_order": "none"}, "notes_on_the_results": {"notes": ["The plasma frequency is 2.87 eV in the ab plane and 0.45 along c, with a root mean square of 2.36. On their own k-mesh, these sums have 0.21 states per eV and atom at the Fermi level.", "The resistivity times λ is 26.9 × 10⁻¹⁶ Ω m² in the ab plane and 816 along c, with a harmonic mean of 39.6."]}, "run_times": {"this_property": ["r²SCAN single point with band energies, 2 runs (8 atoms, 294 k-points): 19 s (bands at 60 k-points) and 31 s (bands at 135 k-points) on 4 vCPUs (AMD EPYC).", "r²SCAN single point with band energies, 3 runs (8 atoms, 294 k-points): from 15 s (bands at 324 k-points) to 20 s (bands at 320 k-points) on 16 vCPUs (AMD EPYC), summing to 55 s.", "BoltzTraP2, band interpolation and Boltzmann transport, 3 runs (8 atoms, 3 bands): from 3 s (60 irreducible k-points) to 4 s (324 irreducible k-points) on 4 vCPUs (AMD EPYC), summing to 10 s.", "Together these used 19 vCPU-minutes."]}}